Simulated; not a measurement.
{"formula": "SrPd2SbAs", "space_group": "I4/mmm", "property": "electric field gradients and quadrupole couplings", "method": {"name": "r²SCAN", "program": "dft", "known_error": "In our tests on 74 crystals, 83 quadrupole couplings of various elements lay typically 10% from the measured ones, and within 25% four times in five, though small ones can be far off."}, "notes": ["The gradients are for atoms at rest. Vzz is the tensor's principal value of largest size. A coupling is the size of eQVzz/h, for the isotope's tabulated quadrupole moment Q (Stone, IAEA, INDC(NDS)-0833, 2021). A site's number counts its element's sites in the structure's order.", "Spin–orbit coupling is left out, which can move the gradients at and beside Sb. In our tests it moved some heavy elements' by next to nothing, and Bi's in Bi₂Se₃ by over half."], "caution": "Some of these results are doubtful; see the notes after them.", "structure": {"cell": {"a": 4.548, "c": 21.164}, "sites": [["Sr", "4e", 0, 0, 0.1301], ["Pd", "4c", 0, 0.5, 0], ["Pd", "4e", 0, 0, 0.3024], ["Sb", "4e", 0, 0, 0.4279], ["As", "4d", 0, 0.5, 0.25]], "relaxed_in": "r²SCAN", "starting_structure": "a calculated one, made by putting other elements into a structure from the Materials Project or the Crystallography Open Database and relaxing it with the learned potential PET-OMat"}, "values": {"sites": {"Sr": {"Vzz_1e21_V_per_m2": -0.03}, "Pd1": {"Vzz_1e21_V_per_m2": null}, "Pd2": {"Vzz_1e21_V_per_m2": null}, "Sb": {"Vzz_1e21_V_per_m2": 11.3, "asymmetry": 0.0, "isotope": "121Sb", "quadrupole_coupling_size_MHz": 148, "highest_NQR_line_MHz": 44.3}, "As": {"Vzz_1e21_V_per_m2": -11.3, "asymmetry": 0.0, "Vzz_axis": "along c", "isotope": "75As", "quadrupole_coupling_size_MHz": 85.0, "highest_NQR_line_MHz": 42.5}}}, "ground_state": {"method": "r²SCAN", "program": "dft", "energy_above_hull_meV_per_atom": 20, "magnetic_order": "none"}, "notes_on_the_results": {"notes": ["In 10²¹ V/m², Vzz comes out as +2.57 (asymmetry 0.67) at Pd1 and −0.39 (asymmetry 0.00) at Pd2. That isn't given as a value, since it's what is left of large parts that cancel, on which our codes have disagreed.", "By Löwdin's projections, As's p orbital along the axis of Vzz holds 1.31 electrons, and the two across it 1.11 each on average. These counts move charge from anions to cations, so they compare only between sites with like neighbours, and to about 0.03 electron. In our tests an imbalance of under 0.2 electron followed the gradient poorly.", "At Sr and Sb, a coarser mesh of k-points may change the gradient by up to a quarter, or by 0.04 × 10²¹ V/m² where it is small.", "At Sr the asymmetry comes out as 0.00, and 87Sr's coupling and highest NQR line as 0.196 and 0.033 MHz. Only Vzz is given as a value, and it shows only that the gradient is near zero, since in a metal so small a one may be mostly the k-mesh's noise.", "The remaining notes are on the crystal's structure and ground state.", "The crystal lies 20 meV per atom above another structure of this formula, one from OQMD in space group P4/nmm."]}, "run_times": {"this_property": ["r²SCAN single point with electric field gradients (10 atoms, 1,944 k-points): 18 s on 16 vCPUs (AMD EPYC).", "r²SCAN single point with electric field gradients (10 atoms, 800 k-points): 35 s on 4 vCPUs (AMD EPYC).", "r²SCAN single point (10 atoms, 512 k-points): 46 s on 4 vCPUs (AMD EPYC).", "Together these used 10 vCPU-minutes."]}}